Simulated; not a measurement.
{"formula": "Ti6CoGe2", "space_group": "P-62m", "property": "Bader charges", "method": {"name": "r²SCAN, with Bader's analysis of the density", "program": "our DFT code", "known_error": "In our tests on over 100 crystals, our DFT code's and VASP's mean charges of an element differed by 0.01 e in the median, and by about 0.3 e at most, in perchlorates, where our DFT code's match a calculation with all the electrons."}, "notes": ["A Bader charge is not an oxidation state: in a salt it's usually smaller, and in an alloy it also counts how the atoms share the space.", "Our own script averages the atoms' charges, and gives any maximum of the density on a bond between two like atoms of a non-metal or metalloid to those atoms.", "Electrons between the atoms, as in an electride, count as an atom's unless the density has a maximum there.", "The remaining notes are on the crystal's structure and ground state.", "r²SCAN puts the magnetic metals Cr, Fe and Co too low in energy beside many of their compounds, so one that has been made can seem unstable, most of all where that element is among its competing phases."], "caution": "The crystal's structure or ground state is in some doubt; see the notes after the results.", "structure": {"cell": {"a": 7.142, "c": 3.185}, "sites": [["Ti", "3f", 0.4028, 0, 0], ["Ti", "3g", 0.7499, 0, 0.5], ["Co", "1a", 0, 0, 0], ["Ge", "2d", "1/3", "2/3", 0.5]], "relaxed_in": "r²SCAN", "starting_structure": "a guess, made by putting other elements into a known structure and scaling its cell"}, "values": {"mean_charges_e": {"Ti": 1.02, "Co": -2.35, "Ge": -1.88}, "mean_basin_volumes_Å3": {"Ti": 12.2, "Co": 20.7, "Ge": 23.5}}, "ground_state": {"method": "r²SCAN", "program": "our DFT code", "energy_above_hull_meV_per_atom": 23, "magnetic_order": "antiferromagnetic"}, "notes_on_the_results": {"notes": ["The remaining notes are on the crystal's structure and ground state.", "DFT often gives a metal weak moments that the real one lacks, so this one's may not be real."]}, "run_times": {"this_property": ["Our DFT code, r²SCAN single point with Bader charges (18 atoms, 512 k-points, spin-polarised): 2.3 min on 16 vCPUs (AMD EPYC)."]}}